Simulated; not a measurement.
{"material": "amorphous SiO₂/largely crystalline HfO₂ with an oxide layer of Mo", "family": "dipole layers between amorphous silica and largely crystalline hafnia", "design": {"dopant": "Mo", "codopant": null, "share": 50}, "added_cations_1e14_per_cm2": {"Mo": 7.26}, "method": "Learned potentials made this structure. NEP89 quenched the two films, and PET-MAD relaxed them, and then, with every mass set to 25 u, melted the middle of the stack at 5000 K, held it at 3200 K for 4.5 ps, cooled it to 1400 K in 9 ps and then to 100 K, and relaxed it. r²SCAN at 500 eV (PAW, Γ point, dipole correction) then relaxed it for up to 12 steps, towards 0.12 eV/Å. Atoms tagged 0 stayed where the potentials put them, and those tagged 2 moved as one body. The undoped stacks' and crystalline oxides' values were calculated beforehand in the DFT code, with the same PAW files. A threshold shift is the vacuum step of a blank, which is the same stack with a layer of HfO₂, less this stack's.", "check_against_measurements": "This method missed its check: for six elements, differences between mean shifts were 0.32 V off, where 0.25 was allowed and predicting no change gives 0.44. That supports a large change's direction, and not its size. The other quantities are unchecked. No measured shift was compared for Mo.", "limits": "There is no silicon channel, gate metal or fixed charge, and the layer was put at the interface by hand. The potentials have no explicit long-range electrostatics. PET-MAD's energies favour large dipoles more than r²SCAN's do, so it probably exaggerates differences between layers. The slab's free faces can set its gap. The melt's height is fixed by an assumed volume for each oxide, which the added thickness mostly repeats.", "note": "This is one small glass. Its step scatters from glass to glass by 0.6 to 1.2 V, depending on the layer, so only the mean of many is a prediction. A state's shares are as the DFT code divides it among the atoms, and another division would give other shares.", "zero_of_the_shifts": "The blank only adds HfO₂ to HfO₂, which should shift nothing, yet its vacuum step lies 0.26 ± 0.05 V from that of the stack with no layer, for an unknown cause. So the zero of these shifts is unsure by about that much, and those from the blank were mostly more negative than the measured ones. This layer's mean shift is negative from the blank and positive from the stack with no layer, so the calculation doesn't show which way it moves a threshold.", "threshold_shift_of_all_cells_V": {"mean": -0.252, "standard_error": 0.083, "cells": 124, "mean_from_the_stack_with_no_layer": 0.008}, "r2SCAN": {"vacuum_step_hafnia_less_silica_eV": -2.138, "slab_gap_eV": 1.647, "highest_filled_state_shares": {"O": 0.96, "Si": 0.02, "Hf": 0.0, "Mo": 0.01}, "lowest_empty_state_shares": {"O": 0.34, "Si": 0.0, "Hf": 0.04, "Mo": 0.62}, "threshold_shift_V": 0.461, "largest_force_left_eV_per_angstrom": 0.88, "dopants": {"Mo": {"effective_coordination_number": 4.18, "oxygen_bond_angstrom": 1.797, "share_of_its_oxygens_on_Si": 0.21, "share_of_its_oxygens_on_Hf": 0.45}}, "Si_O_Si_bridges": 43, "oxygens_on_one_Si": 10, "O_O_bonds": 0}, "structure_from_the_learned_potentials": {"cell_angstrom": [10.5, 10.5, 31.0], "elements": "O O O O Si O O Si Si Si O O Si O O O O Si Si O O O O O Si Si O Si O O O O O Si Si Si O Si Si Si Si O O O O O O Si O O O O O O O O O O Si Si Si O O Si O O Si O O O Si O O O Hf O O Hf O O O Hf O O Hf O Hf Hf O O O O Hf Hf Hf O O O Hf Hf O O O O O O O Hf Hf Hf Hf O O Hf Hf O O O O Hf O O Hf Hf O Hf O Hf O O O Hf O O O O O O Hf O O O O O O O O O O Mo O O O O O O Mo O O O Mo Mo O O Mo O Mo O Mo O O O O O Mo O", "tags": "01001011111001110110111010011010100000000111001001101010000100000110111021211212122221222112111221122222221111111222111112112112121212122222121111111111111111111111111111111111", "positions_angstrom": [[6.782, 2.084, 7.543], [10.18, 8.257, 15.008], [2.41, 1.189, 8.34], [6.141, 0.869, 5.303], [3.304, 7.367, 12.301], [6.708, 7.78, 6.571], [7.021, 7.414, 10.482], [8.556, 9.519, 12.048], [10.177, 2.195, 10.867], [8.524, 7.442, 9.937], [2.66, 6.358, 11.208], [4.824, 8.987, 5.424], [7.979, 6.825, 6.989], [6.386, 2.648, 11.835], [5.007, 6.104, 9.673], [1.029, 4.565, 10.471], [10.348, 5.186, 8.225], [2.224, 0.573, 9.839], [10.132, 4.862, 9.776], [9.706, 1.882, 7.945], [3.339, 0.478, 10.975], [4.225, 0.893, 16.4], [9.419, 3.446, 10.117], [5.014, 4.557, 7.74], [6.171, 1.083, 11.504], [10.426, 5.354, 6.609], [1.465, 5.712, 6.157], [2.426, 4.741, 11.198], [1.976, 9.485, 9.447], [2.702, 5.34, 8.435], [2.336, 4.136, 12.663], [10.083, 3.88, 6.053], [9.989, 2.46, 12.452], [9.359, 0.531, 8.78], [7.016, 2.098, 5.93], [4.957, 0.007, 6.031], [5.346, 5.989, 5.481], [6.513, 0.741, 8.4], [1.21, 9.049, 8.063], [5.143, 7.518, 6.091], [9.977, 2.309, 6.399], [9.314, 6.108, 10.39], [8.057, 8.505, 13.296], [1.15, 1.654, 10.474], [9.336, 6.486, 6.114], [7.905, 10.429, 8.418], [2.265, 1.092, 13.363], [2.366, 6.455, 7.308], [0.948, 1.643, 6.064], [9.122, 8.732, 10.74], [5.945, 1.034, 9.889], [7.331, 5.355, 7.179], [5.112, 0.566, 12.654], [8.602, 1.874, 5.59], [3.636, 4.0, 10.319], [1.222, 7.476, 7.853], [6.362, 3.542, 5.53], [3.753, 7.246, 6.954], [2.174, 0.802, 6.744], [5.772, 6.573, 11.012], [5.979, 4.816, 6.46], [10.334, 9.829, 8.338], [5.356, 10.391, 7.629], [4.13, 4.898, 9.056], [1.809, 9.721, 6.716], [4.856, 7.61, 11.849], [6.193, 3.951, 12.789], [3.577, 0.885, 5.923], [9.31, 0.921, 10.337], [6.241, 5.288, 11.868], [9.106, 9.259, 14.316], [8.545, 7.534, 8.309], [7.687, 5.595, 23.87], [0.641, 9.818, 19.949], [2.435, 6.714, 24.167], [7.786, 9.784, 20.044], [4.243, 4.445, 20.003], [9.437, 1.463, 24.168], [7.739, 1.838, 20.05], [7.685, 8.121, 23.678], [4.243, 5.598, 16.006], [4.185, 4.13, 25.267], [4.177, 2.874, 23.684], [5.935, 8.087, 25.63], [2.435, 1.465, 24.168], [0.307, 4.586, 19.998], [5.937, 6.713, 24.162], [4.184, 9.38, 25.265], [2.438, 5.28, 25.697], [9.409, 1.772, 22.035], [7.392, 0.076, 11.78], [0.682, 8.121, 23.681], [6.14, 0.597, 20.077], [2.273, 0.63, 19.9], [4.18, 2.998, 21.487], [5.938, 5.279, 25.691], [0.683, 2.871, 23.686], [3.264, 6.667, 13.729], [3.189, 4.773, 14.322], [5.936, 1.463, 24.167], [9.436, 2.836, 25.639], [2.433, 8.087, 25.636], [5.935, 0.027, 25.694], [2.436, 0.029, 25.695], [4.185, 0.348, 23.875], [7.685, 2.871, 23.683], [1.639, 0.6, 16.14], [7.672, 3.089, 21.612], [2.419, 5.749, 20.26], [0.686, 3.093, 21.586], [4.176, 8.276, 21.622], [5.96, 4.224, 21.745], [2.658, 5.546, 18.255], [0.685, 9.376, 25.266], [7.686, 9.375, 25.264], [9.436, 0.026, 25.695], [10.439, 6.785, 17.437], [0.553, 1.816, 20.09], [6.023, 7.006, 21.992], [9.468, 0.461, 20.323], [9.415, 6.925, 22.066], [7.686, 0.346, 23.877], [0.788, 8.477, 21.497], [5.95, 5.697, 20.337], [9.435, 8.084, 25.633], [7.706, 8.398, 21.508], [2.386, 1.756, 21.919], [7.687, 4.129, 25.264], [5.742, 9.49, 21.303], [9.435, 5.278, 25.693], [2.399, 7.025, 22.018], [0.686, 4.128, 25.27], [4.256, 1.456, 20.101], [5.934, 2.838, 25.635], [6.002, 1.724, 21.977], [0.686, 0.344, 23.876], [0.688, 5.593, 23.877], [2.434, 2.838, 25.64], [9.438, 6.712, 24.164], [4.177, 8.123, 23.681], [2.374, 4.258, 21.62], [4.185, 5.597, 23.876], [2.443, 3.285, 15.582], [8.001, 8.46, 17.637], [2.25, 8.173, 16.478], [9.908, 3.372, 15.225], [8.375, 10.168, 15.477], [0.548, 6.94, 20.207], [3.653, 9.688, 14.603], [0.796, 7.179, 16.047], [2.267, 2.09, 18.343], [4.175, 6.956, 20.142], [7.53, 3.903, 13.738], [7.955, 6.944, 20.118], [3.119, 9.969, 18.316], [4.439, 3.297, 17.443], [2.688, 1.874, 16.632], [9.302, 0.39, 18.164], [2.556, 8.818, 12.333], [5.026, 8.667, 16.808], [3.617, 9.535, 16.58], [9.377, 3.757, 13.669], [9.488, 9.464, 21.825], [5.858, 5.669, 18.304], [4.311, 4.998, 17.64], [9.438, 4.39, 22.036], [3.366, 10.435, 12.878], [6.452, 0.338, 18.004], [9.426, 5.651, 20.645], [7.934, 4.586, 20.112], [2.662, 9.532, 21.312], [9.967, 5.289, 13.269], [1.338, 5.702, 15.336], [4.904, 3.975, 13.723], [7.967, 10.102, 17.317], [9.721, 10.15, 13.066]]}, "structure_after_r2SCAN": {"cell_angstrom": [10.5, 10.5, 31.0], "elements": "O O O O Si O O Si Si Si O O Si O O O O Si Si O O O O O Si Si O Si O O O O O Si Si Si O Si Si Si Si O O O O O O Si O O O O O O O O O O Si Si Si O O Si O O Si O O O Si O O O Hf O O Hf O O O Hf O O Hf O Hf Hf O O O O Hf Hf Hf O O O Hf Hf O O O O O O O Hf Hf Hf Hf O O Hf Hf O O O O Hf O O Hf Hf O Hf O Hf O O O Hf O O O O O O Hf O O O O O O O O O O Mo O O O O O O Mo O O O Mo Mo O O Mo O Mo O Mo O O O O O Mo O", "tags": "01001011111001110110111010011010100000000111001001101010000100000110111021211212122221222112111221122222221111111222111112112112121212122222121111111111111111111111111111111111", "positions_angstrom": [[6.782, 2.084, 7.543], [11.095, 8.008, 14.563], [2.41, 1.189, 8.34], [6.141, 0.869, 5.303], [3.473, 7.231, 12.421], [6.708, 7.78, 6.571], [7.079, 7.436, 10.48], [8.835, 9.376, 12.041], [10.238, 2.166, 10.883], [8.583, 7.41, 9.92], [2.77, 6.278, 11.325], [4.824, 8.987, 5.424], [7.979, 6.825, 6.989], [6.998, 2.509, 11.878], [5.016, 6.098, 9.695], [1.092, 4.581, 10.541], [10.348, 5.186, 8.225], [2.254, 0.542, 9.824], [10.205, 4.848, 9.786], [9.706, 1.882, 7.945], [3.433, 0.416, 10.911], [5.237, 0.631, 16.13], [9.519, 3.421, 10.117], [5.014, 4.557, 7.74], [6.516, 1.014, 11.522], [10.426, 5.354, 6.609], [1.465, 5.712, 6.157], [2.508, 4.671, 11.262], [1.991, 9.465, 9.444], [2.702, 5.34, 8.435], [2.528, 4.037, 12.727], [10.083, 3.88, 6.053], [10.133, 2.46, 12.472], [9.359, 0.531, 8.78], [7.016, 2.098, 5.93], [4.957, 0.007, 6.031], [5.346, 5.989, 5.481], [6.513, 0.741, 8.4], [1.21, 9.049, 8.063], [5.143, 7.518, 6.091], [9.977, 2.309, 6.399], [9.355, 6.073, 10.396], [8.622, 8.237, 13.253], [1.211, 1.602, 10.512], [9.336, 6.486, 6.114], [7.905, 10.429, 8.418], [2.533, 0.935, 13.438], [2.366, 6.455, 7.308], [0.948, 1.643, 6.064], [9.269, 8.686, 10.644], [6.101, 0.997, 9.95], [7.331, 5.355, 7.179], [5.291, 0.732, 12.566], [8.602, 1.874, 5.59], [3.668, 3.962, 10.302], [1.222, 7.476, 7.853], [6.362, 3.542, 5.53], [3.753, 7.246, 6.954], [2.174, 0.802, 6.744], [5.934, 6.439, 10.978], [5.979, 4.816, 6.46], [10.334, 9.829, 8.338], [5.356, 10.391, 7.629], [4.13, 4.898, 9.056], [1.809, 9.721, 6.716], [5.068, 7.254, 12.083], [6.612, 3.895, 12.642], [3.577, 0.885, 5.923], [9.331, 0.92, 10.348], [6.619, 5.098, 11.558], [9.84, 8.938, 14.114], [8.545, 7.534, 8.309], [8.984, 5.095, 23.684], [1.932, 9.262, 19.749], [3.732, 6.214, 23.98], [9.005, 9.226, 19.858], [5.507, 3.942, 19.827], [10.734, 0.962, 23.982], [9.02, 1.29, 19.884], [8.982, 7.621, 23.492], [5.15, 5.413, 15.684], [5.482, 3.63, 25.08], [5.474, 2.373, 23.497], [7.232, 7.586, 25.443], [3.732, 0.965, 23.982], [1.638, 4.037, 19.856], [7.234, 6.212, 23.975], [5.481, 8.879, 25.078], [3.735, 4.78, 25.51], [10.712, 1.25, 21.845], [7.559, -0.162, 11.905], [1.979, 7.62, 23.494], [7.4, 0.076, 19.991], [3.555, 0.102, 19.685], [5.462, 2.504, 21.297], [7.235, 4.778, 25.504], [1.98, 2.371, 23.499], [3.246, 6.59, 13.88], [3.588, 4.591, 14.304], [7.233, 0.963, 23.98], [10.733, 2.335, 25.452], [3.73, 7.587, 25.45], [7.232, -0.473, 25.507], [3.733, -0.471, 25.508], [5.482, -0.152, 23.688], [8.982, 2.37, 23.496], [2.622, 0.415, 16.268], [8.984, 2.574, 21.407], [3.721, 5.195, 20.1], [1.982, 2.524, 21.384], [5.454, 7.755, 21.444], [7.283, 3.711, 21.479], [3.89, 5.132, 18.09], [1.982, 8.876, 25.079], [8.983, 8.875, 25.077], [10.733, -0.475, 25.509], [11.316, 7.087, 17.176], [1.806, 1.251, 19.869], [7.289, 6.464, 21.802], [10.743, -0.112, 20.077], [10.714, 6.398, 21.873], [8.983, -0.154, 23.69], [2.058, 7.933, 21.277], [7.22, 5.2, 20.075], [10.732, 7.584, 25.446], [8.965, 7.854, 21.32], [3.649, 1.234, 21.75], [8.984, 3.629, 25.077], [7.025, 8.971, 21.221], [10.732, 4.778, 25.506], [3.687, 6.498, 21.828], [1.983, 3.627, 25.083], [5.535, 0.913, 20.003], [7.231, 2.338, 25.448], [7.313, 1.232, 21.827], [1.983, -0.156, 23.689], [1.985, 5.093, 23.69], [3.731, 2.337, 25.454], [10.734, 6.212, 23.977], [5.474, 7.623, 23.494], [3.673, 3.714, 21.472], [5.482, 5.097, 23.689], [3.307, 3.048, 15.609], [8.808, 7.852, 17.468], [3.2, 7.949, 16.265], [10.108, 3.207, 15.298], [9.244, 9.712, 15.434], [1.802, 6.401, 20.002], [4.27, 9.542, 14.38], [1.699, 7.04, 15.77], [3.674, 1.831, 18.37], [5.466, 6.455, 19.955], [7.846, 4.088, 13.713], [9.212, 6.395, 19.963], [4.308, 9.604, 18.069], [5.609, 3.041, 16.999], [3.777, 1.64, 16.609], [10.458, -0.318, 17.988], [2.864, 8.736, 12.34], [6.008, 8.385, 16.25], [4.596, 9.275, 16.228], [9.676, 3.748, 13.76], [10.759, 8.922, 21.599], [7.012, 5.296, 18.024], [5.465, 4.734, 17.261], [10.735, 3.876, 21.873], [3.644, 10.404, 12.749], [7.518, -0.166, 17.934], [10.733, 5.105, 20.468], [9.301, 4.041, 19.868], [3.951, 9.003, 21.104], [10.46, 5.224, 13.502], [1.986, 5.337, 15.614], [5.216, 3.91, 13.409], [8.981, 9.5, 17.261], [10.128, 10.01, 12.883]]}, "run_times": ["melt and quench of 2 cells with the learned potential PET-MAD, 64 runs (176 atoms): 2,245 to 7,920 s each on 4 vCPUs (AMD EPYC, Intel Xeon).", "r²SCAN relaxation, 128 runs (176 atoms): 134 to 1,519 s each on 16 vCPUs (AMD EPYC, Intel Xeon).", "HSE06 single point, 4 runs (176 atoms): 613 to 1,022 s each on 16 vCPUs (AMD EPYC, Intel Xeon)."]}